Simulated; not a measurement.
{"formula": "Rb2LiYBr6", "space_group": "Fm-3m", "property": "relaxed structure and formation energy", "method": {"name": "r²SCAN+rVV10", "program": "dft"}, "notes": ["A learned potential took the relaxation's first steps, and DFT finished it. No distortion of lower symmetry was looked for, except any that an order of spins or orbitals brings, so the crystal may be unstable against one.", "The hull is built from a list of measured and predicted phases of these elements, in the same method. Most of those were relaxed by a learned potential and then loosely by DFT, which in a few left the potential's cell as it was.", "In our tests the cohesive energies of 22 transition metals missed by 0.4 eV per atom on average, and a compound carries its elements' errors in proportion.", "The formation energy is relative to bcc Rb, bcc Li, hcp Y (ferromagnetic in r²SCAN+rVV10, unlike the real metal; the moments lower that metal by about 40 meV per Y atom) and solid Br₂.", "The relaxed crystal is itself among the listed phases, one from the Materials Project.", "The gap of a halide in r²SCAN+rVV10 is typically 25 to 35% too narrow, by our tests."], "caution": "Some of these results are doubtful; see the notes after them.", "structure": {"cell": {"a": 10.857}, "sites": [["Rb", "8c", 0.25, 0.25, 0.25], ["Li", "4a", 0, 0, 0], ["Y", "4b", 0.5, 0.5, 0.5], ["Br", "24e", 0.2459, 0, 0]], "relaxed_in": "r²SCAN+rVV10", "before_relaxation": {"source": "a calculated one from the Materials Project", "space_group": "Fm-3m", "cell": {"a": 11.101}, "sites": [["Rb", "8c", 0.25, 0.25, 0.25], ["Li", "4a", 0, 0, 0], ["Y", "4b", 0.5, 0.5, 0.5], ["Br", "24e", 0.2482, 0, 0]]}}, "values": {"formation_energy_eV_per_atom": -2.034, "energy_above_hull_meV_per_atom": 11, "cohesive_energy_eV_per_atom": 3.69, "band_gap_eV": 4.53, "gap_is_direct": true, "least_direct_gap_eV": 4.53, "density_g_per_cm3": 3.87, "volume_Å3_per_atom": 31.99, "magnetic_order": "none", "dimensions_of_bonding": 3, "is_polar": false, "nearest_neighbours_Å": {"Li–Br": 2.67, "Y–Br": 2.76, "Rb–Br": 3.84}, "neighbours": {"Rb": "12 Br at 3.84 Å [RbBr₁₂ cuboctahedron]", "Li": "6 Br at 2.67 Å [LiBr₆ octahedron]", "Y": "6 Br at 2.76 Å [YBr₆ octahedron]", "Br": "1 Li at 2.67 Å, 1 Y at 2.76 Å and 4 Rb at 3.84 Å"}, "lowest_mixture_of_other_formulas": [{"formula": "Rb2YBr5", "space_group": "Pnma", "share_of_atoms": 0.8, "formation_energy_eV_per_atom": -2.122, "structure_is_by_analogy": true}, {"formula": "LiBr", "space_group": "Fm-3m", "share_of_atoms": 0.2, "formation_energy_eV_per_atom": -1.736, "structure_is_from": "the Materials Project"}], "energy_above_that_mixture_meV_per_atom": 11}, "measured": ["Measured on Rb2LiYBr6 (phase not stated): density 3.8 g/cm³ (Ce-doped)."], "notes_on_the_results": {"notes": ["Through its 6 Br, Li shares corners with 6 Y. Through its 6 Br, Y shares corners with 6 Li. That count leaves out Rb.", "Another structure of this formula, one from Alexandria in space group P2_1/c, lies 10 meV per atom below the crystal. That structure has a formation energy of −2.044 eV per atom and 31.7 Å³ per atom, and is listed with 20 atoms in its primitive cell. On its own mesh of k-points, that structure's gap is 4.7 eV in r²SCAN+rVV10.", "No moments survive from a start with parallel spins.", "The band gap is direct, at Γ."], "on_the_method": {"known_error": "On compounds with a large volume per atom in our tests, it missed measured formation enthalpies by 0.06 eV per atom and volumes by 1.7% on average. Its competing phases and elements may have used any of our builds. Put on one zero, their energies agreed within 0.13 meV per atom in nine of ten, but about one magnetic run in fifty ended in another state."}}, "run_times": {"relaxation_and_ground_state": ["The learned potential PET-MAD, first guess at the structure, which DFT may not use (10 atoms): 11 s on 4 vCPUs (AMD EPYC).", "r²SCAN+rVV10 single point, 2 runs (10 atoms): 8 s (5×5×5 k-mesh) and 10 s (3×3×3 k-mesh, spin-polarised) on 4 vCPUs (Intel Xeon).", "r²SCAN+rVV10 relaxation (10 atoms, 3×3×3 k-mesh, 4 steps): 15 s on 4 vCPUs (Intel Xeon).", "r²SCAN+rVV10 single point with band energies, 2 runs (10 atoms, 3×3×3 k-mesh): 6 s (bands at 2 k-points) and 7 s (bands at 20 k-points) on 4 vCPUs (Intel Xeon).", "Together these used 3.8 vCPU-minutes."]}}